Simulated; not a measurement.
{"material": "C2/m CuAl(001) on Fm-3m HoS(100)", "family": "joints between two conductors", "design": {"substrate": "HoS", "film": "CuAl", "fit": 1}, "method": "One abrupt interface between two stoichiometric slabs in vacuum, at 0 K, with the film strained to the substrate. Indices are on the axes of each space group's standard setting. Each crystal was relaxed beforehand in r²SCAN+rVV10 in VASP. The learned potential PET-MAD ranked its faces and endings, and with D3 chose the arrangement, and but for magnetic metals and some other magnets set the film's thinning and inner displacements and each slab's far face, which DFT holds as they are. r²SCAN+rVV10 in our DFT code (PAW, 480 eV, dipole correction) relaxed up to 6 Å on each side of the interface, and the same atoms of each slab alone, for up to three pairs of endings. The values are those of the pair with the highest work of separation less the cost of its two cuts, which is the potential's less what the bare slabs gain in DFT.", "check_against_measurements": {"summary": "The works were compared with published values for 30 pairs. The 6 pairs of solid elements, whose values rest on estimated surface energies, were 0.27 J/m² off (root mean square), but the 24 of a metal on a carbide, nitride or boride, mostly measured as liquid drops and then raised by 28% (the median by which the solid metals' calculated surface energies exceed their liquids' measured surface tensions), were 1.3 J/m² too high on average, and their differences hardly beat predicting none (1.15 against 1.26 J/m²). The work functions of 41 faces, nearly all of elements, were 0.31 eV off, and 0.11 eV too low on average. Works between other compounds, and the distance, are unchecked. About a fifth of the library was added after this comparison: most of its magnets, ordered alloys and semimetals, every crystal of over 24 atoms, and those with Pr, Nd or a noble gas.", "properties": {"work of separation": {"bar": "missed, with an error in a change of 1.18 J/m², against a bar of 0.45 and 1.44 for predicting no change", "least_change_taken_as_resolved": "1.45 J/m²"}, "contact potential": {"bar": "missed, with an error in a change of 0.41 eV, against a bar of 0.30 and 0.82 for predicting no change", "least_change_taken_as_resolved": "0.45 eV"}}}, "warnings": ["The 4f electrons of Ho are held in the core, as for a trivalent atom, by pslibrary's PAW files with an added f projector that was set by agreement with VASP.", "Nothing tests how far the two crystals would react in time, or whether this interface could be grown. Other faces, endings or oxygen contents can give very different values."], "caution": "Some of these results are doubtful; see the notes after them.", "substrate": {"formula": "HoS", "space_group": "Fm-3m", "lattice_lengths_A": [5.457, 5.457, 5.457], "face": "(100)", "cells_in_the_ending": 1, "outer_planes_before_relaxing": "HoS, HoS at 2.7 Å", "on_the_relaxed_bare_face": "each element's outermost atom lies at a depth of 0.0 Å for S and 0.3 Å for Ho", "bare_work_function_eV": 2.33}, "film": {"formula": "CuAl", "space_group": "C2/m", "lattice_lengths_A": [11.932, 4.062, 6.834], "face": "(001)", "cells_in_the_ending": 1, "outer_planes_before_relaxing": "Cu₂, Al₂ at 1.4 Å, Al at 1.7 Å, Cu₂ at 3.0 Å", "on_the_relaxed_bare_face": "each element's outermost atom lies at a depth of 0.0 Å for Cu and 1.1 Å for Al", "note": "The lattice lengths are the unstrained crystal's, and the bare levels the strained film's.", "bare_work_function_eV": 4.5}, "fit": "3 cells of CuAl(001) on 5 of HoS(100), with [130] along [01-3], in 74.5 Å² and 140 atoms; the film is strained by +2.3% and +0.1% in the plane and −0.9% along its normal", "values": {"work_of_separation_J_per_m2": 1.75, "shortest_distance_across_A": 2.43, "contact_potential_eV": 2.17}, "standard_errors": {}, "definitions": {"work_of_separation_J_per_m2": "The energy to part the interface into two relaxed slabs, with the film still strained.", "shortest_distance_across_A": "The shortest distance between an atom of the substrate and one of the film.", "contact_potential_eV": "The film's work function less the substrate's, on the bare faces that join."}, "search": ["the learned potential PET-MAD, with D3's dispersion, relaxed 48 placings of 3 pairs of endings, and has a work of separation of 1.87 J/m² for this one", "HoS ends, before relaxing and in one cell of its face, in HoS, HoS at 2.7 Å", "CuAl ends, before relaxing and in one cell of its face, in Cu₂, Al₂ at 1.4 Å, Al at 1.7 Å, Cu₂ at 3.0 Å", "the potential has no spin, and was given Y in place of Ho"], "other_endings": ["in the same DFT with CuAl ending in Cu₂, CuAl₂ at 1.3 Å, Cu₂ at 2.7 Å, which ranks 0.07 J/m² behind: contact potential +2.50 eV and work of separation 1.82 J/m², with a bare work function of 4.83 eV for CuAl and Cu–S nearest across (its joined cell's furthest atom, of Ho, moved 1.01 Å)", "in the same DFT with CuAl ending in CuAl₂, Cu₂ at 1.3 Å, Al₂ at 2.7 Å, which ranks 0.48 J/m² behind: contact potential +1.71 eV and work of separation 1.28 J/m², with a bare work function of 4.03 eV for CuAl and Al–S nearest across (its joined cell's furthest atom, of Al, moved 1.03 Å)"], "bonding": "shortest distance across 2.43 Å (Cu–S, the film's atom first); contacts within 1.17 times their covalent radii and 0.7 Å of both atoms' shortest: Cu–S 5.4 per nm² at 2.43–2.75 Å, Cu–Ho 13.4 per nm² at 2.79–3.43 Å, Al–Ho 10.7 per nm² at 3.15–3.54 Å", "structure": {"cell_A": [[3.859, 7.718, 0.0], [-7.718, 3.859, 0.0], [0.0, 0.0, 43.2]], "symbols": "Ho S Ho S Ho S Ho S Ho S Ho S Ho S Ho S Ho S Ho S Ho S Ho S Ho S Ho S Ho S Ho S Ho S Ho S Ho S Ho S Ho S Ho S Ho S Ho S Ho S Al Cu Al Cu Cu Al Al Al Cu Cu Al Cu Al Cu Cu Al Al Al Cu Cu Al Cu Al Cu Cu Al Al Al Cu Cu Al Cu Al Cu Cu Al Al Al Cu Cu Al Cu Al Cu Cu Al Al Al Cu Cu Al Cu Al Cu Cu Al Al Al Cu Cu Al Cu Al Cu Cu Al Al Al Cu Cu Al Cu Al Cu Cu Al Al Al Cu Cu Al Cu Al Cu Cu Al Al Al Cu Cu", "substrate_atoms": 50, "positions_from_the_learned_potential_A": [[-3.86, 3.86, 7.56], [-1.93, 5.79, 7.24], [-1.93, 5.79, 10.12], [-3.86, 3.86, 10.19], [-3.86, 3.86, 12.91], [-1.93, 5.79, 12.91], [-1.93, 5.79, 15.66], [-3.87, 3.86, 15.77], [-3.86, 3.77, 18.67], [-1.95, 5.81, 18.44], [-3.86, 7.72, 7.56], [-1.93, 9.65, 7.24], [-1.93, 9.65, 10.12], [-3.86, 7.72, 10.19], [-3.86, 7.72, 12.91], [-1.93, 9.65, 12.91], [-1.95, 9.65, 15.65], [-3.86, 7.71, 15.73], [-3.81, 7.68, 19.4], [-2.09, 9.68, 18.4], [-0.0, 0.0, 7.56], [-5.79, 5.79, 7.24], [-5.79, 5.79, 10.12], [-0.0, 0.0, 10.19], [0.0, 0.0, 12.91], [-5.79, 5.79, 12.91], [-5.79, 5.78, 15.68], [0.0, 0.01, 15.7], [-0.23, 0.14, 19.54], [-5.79, 5.76, 18.47], [-0.0, 3.86, 7.56], [1.93, 5.79, 7.24], [1.93, 5.79, 10.12], [-0.0, 3.86, 10.19], [-0.0, 3.86, 12.91], [1.93, 5.79, 12.91], [1.95, 5.79, 15.64], [0.01, 3.87, 15.72], [-0.02, 3.89, 18.51], [2.03, 5.79, 18.39], [-0.0, 7.72, 7.56], [-1.93, 1.93, 7.24], [-1.93, 1.93, 10.12], [-0.0, 7.72, 10.19], [-0.0, 7.72, 12.91], [-1.93, 1.93, 12.91], [-1.93, 1.93, 15.6], [-0.01, 7.72, 15.68], [0.02, 7.73, 18.41], [-1.89, 1.93, 18.27], [-1.81, 8.29, 35.96], [-2.5, 5.91, 35.93], [1.98, 7.4, 35.77], [-0.36, 6.63, 34.83], [0.48, 9.05, 34.76], [-2.61, 5.87, 33.48], [-1.29, 8.46, 33.24], [1.25, 7.16, 32.98], [-3.12, 7.85, 31.8], [-0.92, 6.44, 31.75], [-1.9, 1.83, 30.52], [1.22, 7.15, 30.49], [-0.81, 8.62, 30.45], [-3.08, 7.86, 29.22], [-0.86, 6.47, 29.14], [1.17, 7.12, 27.93], [-2.68, 5.85, 27.71], [-1.38, 8.45, 27.48], [0.65, 9.09, 26.27], [2.87, 7.71, 26.19], [0.59, 6.94, 24.94], [-1.43, 8.4, 24.95], [-2.17, 6.02, 24.89], [0.67, 9.1, 23.64], [2.89, 7.69, 23.66], [-1.55, 8.33, 22.42], [1.24, 7.13, 22.01], [-2.83, 5.82, 21.94], [-0.81, 6.5, 20.86], [0.24, 8.96, 20.94], [-0.52, 4.43, 35.96], [-1.21, 2.05, 35.93], [-4.45, 7.4, 35.77], [0.93, 2.77, 34.83], [1.77, 5.19, 34.76], [-1.33, 2.02, 33.48], [-0.01, 4.6, 33.24], [-5.18, 7.16, 32.98], [-1.84, 3.99, 31.8], [0.36, 2.58, 31.75], [-4.47, 9.54, 30.52], [-5.21, 7.15, 30.49], [0.47, 4.76, 30.45], [-1.79, 4.0, 29.22], [0.42, 2.61, 29.14], [-5.26, 7.12, 27.93], [-1.39, 2.0, 27.71], [-0.1, 4.59, 27.48], [1.94, 5.24, 26.27], [-3.56, 7.71, 26.19], [-5.85, 6.94, 24.96], [-0.16, 4.56, 24.93], [-0.88, 2.16, 24.87], [1.95, 5.28, 23.68], [-3.56, 7.71, 23.7], [-0.26, 4.58, 22.37], [-5.26, 7.19, 22.15], [-1.47, 2.0, 21.95], [0.57, 2.66, 20.97], [1.5, 5.12, 20.72], [-6.95, 4.43, 35.96], [-3.78, 9.77, 35.93], [-3.17, 3.55, 35.77], [-5.5, 2.77, 34.83], [-4.66, 5.19, 34.76], [-3.9, 9.73, 33.48], [-6.44, 4.6, 33.24], [-3.89, 3.3, 32.98], [3.31, 7.85, 31.8], [-2.21, 10.3, 31.75], [-3.19, 5.68, 30.52], [-3.93, 3.29, 30.49], [-5.96, 4.76, 30.45], [3.35, 7.86, 29.22], [-2.15, 10.33, 29.14], [-3.97, 3.26, 27.93], [-3.97, 9.71, 27.71], [-6.53, 4.59, 27.48], [-4.5, 5.24, 26.27], [-2.28, 3.85, 26.19], [-4.55, 3.07, 24.94], [-6.58, 4.55, 24.96], [-3.44, 9.89, 24.9], [-4.46, 5.24, 23.7], [-2.27, 3.85, 23.63], [-6.65, 4.49, 22.46], [-3.96, 3.32, 22.03], [-4.02, 9.65, 21.98], [-1.96, 10.21, 20.77], [-5.02, 5.14, 20.82]], "relaxed_positions_A": [[-3.86, 3.86, 7.56], [-1.93, 5.79, 7.24], [-1.93, 5.79, 10.12], [-3.86, 3.86, 10.19], [-3.86, 3.86, 12.91], [-1.93, 5.79, 12.91], [-1.91, 5.79, 15.69], [-3.87, 3.87, 15.71], [-3.88, 3.76, 18.57], [-1.97, 5.82, 18.42], [-3.86, 7.72, 7.56], [-1.93, 9.65, 7.24], [-1.93, 9.65, 10.12], [-3.86, 7.72, 10.19], [-3.86, 7.72, 12.91], [-1.93, 9.65, 12.91], [-1.93, 9.65, 15.67], [-3.87, 7.72, 15.68], [-3.81, 7.68, 19.4], [-2.11, 9.67, 18.37], [-0.0, 0.0, 7.56], [-5.79, 5.79, 7.24], [-5.79, 5.79, 10.12], [-0.0, 0.0, 10.19], [0.0, 0.0, 12.91], [-5.79, 5.79, 12.91], [-5.79, 5.79, 15.71], [-0.0, 0.01, 15.66], [-0.2, 0.14, 19.49], [-5.8, 5.79, 18.44], [-0.0, 3.86, 7.56], [1.93, 5.79, 7.24], [1.93, 5.79, 10.12], [-0.0, 3.86, 10.19], [0.0, 3.86, 12.91], [1.93, 5.79, 12.91], [1.91, 5.81, 15.66], [0.01, 3.86, 15.67], [-0.03, 3.9, 18.42], [2.04, 5.8, 18.35], [-0.0, 7.72, 7.56], [-1.93, 1.93, 7.24], [-1.93, 1.93, 10.12], [-0.0, 7.72, 10.19], [0.0, 7.72, 12.91], [-1.93, 1.93, 12.91], [-1.95, 1.94, 15.64], [-0.01, 7.73, 15.63], [0.01, 7.74, 18.33], [-1.9, 1.92, 18.27], [-1.82, 8.26, 35.99], [-2.51, 5.89, 35.97], [1.97, 7.38, 35.8], [-0.36, 6.6, 34.86], [0.48, 9.02, 34.8], [-2.62, 5.85, 33.51], [-1.3, 8.43, 33.27], [1.24, 7.13, 33.02], [-3.13, 7.82, 31.84], [-0.93, 6.41, 31.79], [-1.91, 1.8, 30.55], [1.21, 7.12, 30.52], [-0.82, 8.59, 30.49], [-3.09, 7.83, 29.26], [-0.87, 6.44, 29.18], [1.16, 7.09, 27.96], [-2.69, 5.83, 27.74], [-1.39, 8.42, 27.52], [0.64, 9.07, 26.3], [2.86, 7.68, 26.23], [0.62, 6.93, 24.95], [-1.43, 8.38, 24.95], [-2.2, 5.99, 24.93], [0.68, 9.07, 23.63], [2.92, 7.69, 23.65], [-1.54, 8.32, 22.34], [1.26, 7.12, 21.98], [-2.82, 5.82, 21.9], [-0.78, 6.51, 20.8], [0.27, 8.95, 20.85], [-0.53, 4.4, 35.99], [-1.22, 2.03, 35.97], [-4.46, 7.38, 35.8], [0.92, 2.74, 34.86], [1.76, 5.16, 34.8], [-1.33, 1.99, 33.51], [-0.01, 4.57, 33.27], [-5.19, 7.13, 33.02], [-1.85, 3.96, 31.84], [0.36, 2.55, 31.79], [-4.48, 9.52, 30.55], [-5.22, 7.12, 30.52], [0.46, 4.73, 30.49], [-1.8, 3.97, 29.26], [0.42, 2.58, 29.18], [-5.27, 7.09, 27.96], [-1.4, 1.97, 27.74], [-0.1, 4.56, 27.52], [1.93, 5.21, 26.3], [-3.57, 7.68, 26.23], [-5.83, 6.92, 24.97], [-0.16, 4.54, 24.94], [-0.9, 2.13, 24.9], [1.96, 5.25, 23.7], [-3.54, 7.7, 23.68], [-0.26, 4.55, 22.28], [-5.27, 7.16, 22.14], [-1.45, 1.98, 21.89], [0.59, 2.65, 20.86], [1.5, 5.1, 20.65], [-6.96, 4.4, 35.99], [-3.79, 9.75, 35.97], [-3.17, 3.52, 35.8], [-5.51, 2.74, 34.86], [-4.67, 5.16, 34.8], [-3.91, 9.71, 33.51], [-6.45, 4.57, 33.27], [-3.9, 3.28, 33.02], [3.3, 7.82, 31.84], [-2.22, 10.27, 31.79], [-3.19, 5.66, 30.55], [-3.93, 3.26, 30.52], [-5.97, 4.73, 30.49], [3.35, 7.83, 29.26], [-2.16, 10.3, 29.18], [-3.98, 3.23, 27.96], [-3.97, 9.69, 27.74], [-6.54, 4.56, 27.52], [-4.5, 5.21, 26.3], [-2.29, 3.82, 26.23], [-4.52, 3.05, 24.94], [-6.57, 4.53, 24.96], [-3.46, 9.86, 24.94], [-4.45, 5.22, 23.7], [-2.23, 3.84, 23.62], [-6.63, 4.49, 22.39], [-3.92, 3.3, 21.98], [-4.02, 9.66, 21.95], [-1.94, 10.25, 20.73], [-4.97, 5.11, 20.75]], "largest_force_eV_per_A": 0.026}, "notes_on_the_results": {"known_limit": "Where our DFT code holds a lanthanide's 4f shell in the core, it uses pslibrary's PAW files with an added f projector. That projector was set by agreement with VASP, so a repeat in VASP isn't wholly independent. "}, "run_times": ["structure search with the learned potential PET-MAD and D3 (140 atoms): 216 s on 16 vCPUs (AMD EPYC).", "r²SCAN+rVV10 relaxation of a slab in our DFT code, 7 runs (50 to 140 atoms): 52 to 310 s each on 16 vCPUs (AMD EPYC, Intel Xeon).", "r²SCAN+rVV10 single point of a slab in our DFT code, 7 runs (50 to 140 atoms): 34 to 774 s each on 16 vCPUs (AMD EPYC, Intel Xeon)."]}